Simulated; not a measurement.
{"formula": "Cd2Os2O7", "space_group": "Fd-3m", "property": "Bader charges", "method": {"name": "r²SCAN, with Bader's analysis of the density", "program": "our DFT code", "known_error": "In our tests on over 100 crystals, our DFT code's and VASP's mean charges of an element differed by 0.01 e in the median, and by about 0.3 e at most, in perchlorates, where our DFT code's match a calculation with all the electrons."}, "notes": ["Sites are numbered by element in the order of the structure's list, and are given only where an element's atoms differ by 0.05 e or more.", "A range is over the atoms of one site, which the magnetic order or its distortion makes unlike.", "A Bader charge is not an oxidation state: in a salt it's usually smaller, and in an alloy it also counts how the atoms share the space.", "Our own script averages the atoms' charges, and gives any maximum of the density on a bond between two like atoms of a non-metal or metalloid to those atoms.", "The values leave out spin–orbit coupling.", "The remaining notes are on the crystal's structure and ground state.", "With spin–orbit coupling a gap in r²SCAN is usually too narrow, so it needn't be nearer the real one than the gap without.", "The magnetic orders were compared without spin–orbit coupling, which is strong on Os, and can change which is lowest.", "r²SCAN can choose the wrong magnetic order, or give one to a crystal that really has none."], "caution": "The crystal's structure or ground state is in some doubt; see the notes after the results.", "structure": {"origin_choice": 2, "cell": {"a": 10.196}, "sites": [["Cd", "16c", 0, 0, 0], ["Os", "16d", 0.5, 0.5, 0.5], ["O", "8a", 0.125, 0.125, 0.125], ["O", "48f", 0.4309, 0.125, 0.125]], "relaxed_in": "r²SCAN", "starting_structure": "a calculated one from the Materials Project"}, "values": {"mean_charges_e": {"Cd": 1.35, "Os": 2.42, "O": -1.08}, "charges_of_unlike_sites_e": {"O1": -1.15, "O2": {"from": -1.09, "to": -1.03}}, "mean_basin_volumes_Å3": {"Cd": 14.6, "Os": 10.5, "O": 11.7}}, "ground_state": {"method": "r²SCAN", "program": "our DFT code", "energy_above_hull_meV_per_atom": 0, "magnetic_order": "antiferromagnetic"}, "notes_on_the_results": {"notes": ["The remaining notes are on the crystal's structure and ground state.", "In its magnetic order, a distortion shifts atoms by up to 0.07 Å, which is averaged out in the structure that is given.", "The ground state's band edges weren't searched for again with spin–orbit coupling, so its gap with that may be too wide.", "Without a U, the gap in r²SCAN of a compound with moments on an open d shell can be several times too narrow."]}, "run_times": {"this_property": ["Our DFT code, r²SCAN single point with Bader charges (44 atoms, 72 k-points, spin-polarised): 1.8 min on 16 vCPUs (AMD EPYC)."]}}